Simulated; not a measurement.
{"formula": "Sr2UMoO6", "space_group": "P2_1/c", "property": "refractive index and optical absorption", "method": {"name": "r²SCAN+U by independent particles, moved to HSE06's gap, without excitons, local fields, phonons or spin–orbit coupling", "program": "dft", "known_error": "We have no test on magnets, and in our tests on 54 other crystals with direct gaps over 1.2 eV, it missed the refractive index measured below the gap by 3% on average."}, "notes": ["In a magnet one shift for all transitions is crude, and those within an ion's own shell, which colour many such crystals, are missing. With uranium, spin–orbit coupling could lower the edge by anything from almost nothing to about 1.2 eV, and no value from this spectrum is corrected for that. If p, d or f levels of uranium form a band edge, spin–orbit coupling mixes them, which can brighten a weak or forbidden transition, though not one that parity forbids. r²SCAN+U misplaces the f levels of uranium, so the transitions from or to them are unreliable.", "Spin–orbit coupling, which is left out, splits a partly filled f shell, and may change the gap and this spectrum markedly.", "The onsets share the error of HSE06's gap. We have no test on such magnets, and in our tests on four magnetic dioxides of actinides HSE06 missed the measured gap by 0.3 eV on average.", "Coordinates of k are in the reciprocal axes of the conventional cell.", "The remaining notes are on the crystal's structure and ground state.", "The ground state's moments on uranium are the spins alone, without the orbital moments that spin–orbit coupling brings. The real moments on uranium, and their order, may be quite different, or they may vanish.", "The gap in r²SCAN+U may be too narrow, but a U on Mo or W can also open a gap in a crystal that is really a metal.", "r²SCAN+U can choose the wrong magnetic order, or give one to a crystal that really has none."], "caution": "Some of these results are doubtful; see the notes after them.", "structure": {"cell": {"a": 5.855, "b": 5.929, "c": 10.139, "beta": 125.04}, "sites": [["Sr", "4e", 0.2605, 0.039, 0.7512], ["U", "2a", 0, 0, 0], ["Mo", "2d", 0.5, 0, 0.5], ["O", "4e", 0.1665, 0.026, 0.2514], ["O", "4e", 0.257, 0.7093, 0.0464], ["O", "4e", 0.3356, 0.2103, 0.0429]], "relaxed_in": "r²SCAN+U (U = 1 eV on uranium and 2.7 eV on Mo)", "starting_structure": "a calculated one from the Alexandria database"}, "values": {"refractive_index_at_long_wavelengths": 2.18, "electronic_permittivity": 4.75, "refractive_index_at_589_nm": 2.31, "birefringence_at_long_wavelengths": 0.009, "birefringence_at_589_nm": 0.01, "abbe_number": null, "onset_of_direct_absorption_at_1_per_μm_eV": 2.71, "onset_above_band_gap_eV": 0.25, "onset_of_direct_absorption_at_10_per_μm_eV": 2.83, "direct_absorption_at_589_nm_per_μm": 0, "efficiency_of_an_ideal_solar_cell_0.5_μm_thick_by_direct_absorption_percent": 8.1}, "ground_state": {"method": "r²SCAN+U", "program": "dft", "energy_above_hull_meV_per_atom": 0, "magnetic_order": "ferromagnetic"}, "notes_on_the_results": {"notes": ["Every transition is moved up by 0.26 eV, which makes the least direct gap 2.60 eV, as in HSE06. The band gap in HSE06 is 2.46 eV, and without a phonon or the flip of a spin nothing is absorbed between the two.", "The transition across r²SCAN+U's least direct gap, at a point near k = (0.26, 0.24, −0.24), is forbidden or nearly so: its Kane energy 2|p|²/m is under 0.01 eV. No transition at that point up to 3.0 eV higher has a mean Kane energy of 1 eV.", "The polarisations' onsets lie close together: their spread, from where one reaches 1 per μm to where all do, is 0.03 eV.", "Up to 10 eV, the mean ε₂, smoothed by 0.1 eV, has peaks of 3.1 at 3.0 eV and 6.3 at 8.3 eV.", "The mean index rises by 0.2008 from 656 to 486 nm, for an Abbe number of 6.6, which doesn't count, since the crystal absorbs at or near those wavelengths.", "Sunlight (AM1.5G) offers 6.7 mA/cm² above the band gap of 2.46 eV, of which a film 500 nm thick on a mirror, with no reflection at its front, absorbs 4.1 by direct transitions. With only the radiative loss of a perfect absorber with that gap, a film's efficiency would be 8.1%.", "HSE06 can hold up moments and open a false gap in a compound of a 4d or 5d metal that is really a metal, as many ruthenates and molybdates are.", "The remaining notes are on the crystal's structure and ground state.", "The lowest calculated mixture of competing phases rests on the fitted energy of Mo, with which that metal's compounds are usually off by 0.1 eV for each of its atoms, and seldom by over 0.3. Alloys and other metal-rich compounds of Mo are left out in r²SCAN+U, and one of them might lower the mixture."]}, "run_times": {"this_property": ["HSE06 single point with band energies, 2 runs (20 atoms, 24 k-points, bands at 8 k-points, spin-polarised): 3.6 to 4.5 min each on 16 vCPUs (AMD EPYC).", "PBEsol+U single point, 2 runs (20 atoms, 8 k-points, spin-polarised): 19 s each on 4 vCPUs (Intel Xeon).", "PBEsol+U search for the lowest filling of the orbitals (20 atoms, 8 k-points, spin-polarised, light settings): 2.0 min on 4 vCPUs (Intel Xeon).", "r²SCAN+U single point with independent-particle optics, 2 runs (20 atoms, 160 k-points, spin-polarised): 47 s (1 k-point for the optics, 83 empty bands) and 36 min (116 empty bands, k·p interpolation between the k-points) on 16 vCPUs.", "Together these used 12 vCPU-hours."]}}